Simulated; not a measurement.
{"formula": "Cu8SnS8", "space_group": "P-4m2", "property": "Mössbauer parameters", "of": {"nucleus": "119Sn"}, "method": {"name": "r²SCAN", "program": "dft", "known_error": "In our tests its isomer shifts missed 27 measured ones by 0.12 mm/s on average, and its splittings were typically a quarter off, and too large for tin(II)."}, "notes": ["The parameters are for atoms at rest. Velocities are for the γ ray of 23.87 keV. The splitting has the sign of eQVzz, for the excited level's tabulated quadrupole moment Q of −132 mb (Stone, IAEA, INDC(NDS)-0833, 2021).", "The isomer shift is against CaSnO₃ or SnO₂, from the density at the nucleus by a straight line that is fitted to the measured shifts of 27 sites. How well it ranks similar crystals hasn't been tested.", "Spin–orbit coupling is left out, which can move the gradients at and beside Sn. In our tests it moved some heavy elements' by next to nothing, and Bi's in Bi₂Se₃ by over half."], "caution": "Some of these results are doubtful; see the notes after them.", "values": {"sites": {"Sn": {"isomer_shift_mm_per_s": 1.65, "quadrupole_splitting_mm_per_s": 0.03}}}, "structure": {"cell": {"a": 7.514, "c": 5.329}, "sites": [["Cu", "1a", 0, 0, 0], ["Cu", "1d", 0, 0, 0.5], ["Cu", "2g", 0, 0.5, 0.4959], ["Cu", "4h", 0.2476, 0.2476, 0], ["Sn", "1c", 0.5, 0.5, 0.5], ["S", "4j", 0.2524, 0, 0.7463], ["S", "4k", 0.2355, 0.5, 0.7638]], "relaxed_in": "r²SCAN", "starting_structure": "a guess, made by putting other elements into another crystal's structure, and relaxing or resizing it with learned potentials"}, "ground_state": {"method": "r²SCAN", "program": "dft", "energy_above_hull_meV_per_atom": 4, "magnetic_order": "none"}, "notes_on_the_results": {"notes": ["At Sn, a coarser mesh of k-points changes the quadrupole splitting by 0.01 mm/s.", "So its gradient, in 10²¹ V/m², isn't given as a value: Vzz = −0.38 along c and η = 0.", "By Löwdin's projections, Sn's valence shell holds 1.24 s and 1.96 p electrons, of which the p orbital along the axis of Vzz holds 0.66 electrons, and the two across it 0.65 each on average. These counts move charge from anions to cations, so they compare only between sites with like neighbours, and to about 0.03 electron. In our tests an imbalance of under 0.2 electron followed the gradient poorly. In a few test crystals an s electron was worth about +3.6 mm/s of shift, and a p electron −0.4."]}, "run_times": {"this_property": ["r²SCAN single point with electric field gradients (17 atoms, 576 k-points): 24 s on 16 vCPUs (AMD EPYC).", "r²SCAN single point with electric field gradients (17 atoms, 300 k-points): 55 s on 4 vCPUs (AMD EPYC).", "r²SCAN single point (17 atoms, 300 k-points): 91 s on 4 vCPUs (AMD EPYC).", "Together these used 16 vCPU-minutes."]}}